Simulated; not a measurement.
{"material": "amorphous CaO on monolayer MoSe₂", "family": "amorphous insulators on monolayer channels", "design": {"channel": "MoSe2", "host": "Ca", "guest": null, "share": 0.5, "nitrogen": 0}, "what": "band alignment of amorphous CaO and monolayer MoSe₂, as the mean of the stacks that pass their tests", "method": "A stack is periodic, with one perfect trigonal prismatic sheet of 12 formula units between the two faces of a film of the insulator. The film was melted and quenched alone by the learned potential PET-MAD, with every mass set to 25 u, and four hydrogens on each face, which extra anions balance (two H₂O in an oxide). Restraints kept it within 21 Å, the anions apart, and each hydrogen on an anion near its face. That potential, with D3's dispersion, laid the sheet on the film and set the stack's height. Then r²SCAN+rVV10 relaxed its atoms for up to about eight steps at Γ, and r²SCAN at one other k-point lined up the sheet and the film's middle by the potentials at their atoms. The insulator's edges are medians over 4 cells of the glass alone, which PET-MAD quenched and r²SCAN relaxed. They are from PBE0 with 1/ε∞ of exact exchange, in one snapshot of PET-MAD's zero-point and 300 K vibrations. The sheet is cut from the 2H crystal, as r²SCAN+rVV10 relaxes that. Its edges are the free sheet's in HSE06, each moved as spin–orbit coupling moves r²SCAN's. The code is our DFT code, but for the crystal, the spin–orbit shifts and the glass's ε∞, which are VASP's. VASP is version 6.6.1, in our patched build r9 for the channel, and our patched build r10 for the permittivity. Stacks and cells of the glass are tested by their structures, with limits of our own, and those that fail are left out of the means. A stack fails if its film flew apart in the melt, if its film is polarised, if it holds a molecule of N₂, or if it partly crystallised. A cell of the glass fails for either of the last two reasons, and also counts as partly crystallised if neighbouring cations' bond-order vectors q₆ overlap by over 0.5 on average. One with a bond between two anions is also run in r²SCAN on 2×2×2 k-points, and fails unless it has a gap of at least 0.5 eV there. Any that fail several tests are counted under only one. The method's own check against measurements was made without these tests. A film counts as polarised if its ions' formal charges, such as −2 for O, add up to a dipole of over 15 e Å, or if its potential varies by over 1 eV with depth. That potential is r²SCAN's at the atoms, less the bulk glass's, averaged over each of six layers 3 Å deep, and without the part that the two surfaces share in the median of this design's films. Here fewer than three stacks passed, which is too few for a mean. PET-MAD gives forces in two ways, as the gradient of its energy and by a quicker direct prediction, which needn't agree with it. The glass alone was quenched with the gradient. The stacks, and the glasses in the method's own check against measurements, were quenched with the direct forces. The optical permittivity is from r²SCAN in VASP.", "check_against_measurements": {"summary": "This method failed its check, against 20 barriers for holes by photoemission on MoS₂ and WS₂ of one or more layers. A change of insulator was 1.31 eV off (root mean square), where 0.5 was allowed and predicting no change gives 1.28. The values were 1.0 eV off, and the worst, one each of TiO₂ and ZnO, 2.5 eV. Three changes of channel on silica were 0.95 eV off, against 0.57. Six conduction edges by internal photoemission were from 0.4 eV too low to 1.4 eV too high. These figures are from before hydrogen was tethered to the anions in the melt. The channel's gap, which the barrier for electrons subtracts, is unchecked, as are the density, the permittivity and the bonds.", "properties": {}}, "caveats": ["A stack has a gap if r²SCAN gives it over 0.3 eV at its one k-point. The others are averaged in, and the mean is unsound if they are the majority.", "By our own rule, a cell is partly crystallised if its cations' strongest Bragg peak is over half a perfect crystal's. Glassy ones have 0.15 to 0.4 of it, and some lie between.", "The hybrid's gaps of these glasses can miss those of real films by about 2 eV either way. Silica's is 9.9 eV against a measured 8.9 (Afanas'ev and Stesmans, 2000).", "The quick quench leaves defects in some films, such as molecules of water, or silicon with under four anions."], "caution": "Some of these results are doubtful; see the notes after them.", "percent_of_stacks_with_a_gap": null, "channel_gap_ev": 1.799, "values": {"electron_barrier_ev": null, "hole_barrier_ev": null, "insulator_gap_ev": 4.99, "density_g_cm3": 2.974, "optical_permittivity": 3.377}, "standard_errors_of_sampling": {"electron_barrier_ev": null, "hole_barrier_ev": null, "insulator_gap_ev": 0.072, "density_g_cm3": 0.023, "optical_permittivity": 0.011}, "standard_deviation_between_stacks_ev": null, "with_the_glass_edges_from": {"r2scan": {"electron_barrier_ev": null, "hole_barrier_ev": null}, "hse06": {"electron_barrier_ev": null, "hole_barrier_ev": null}, "dielectric_dependent_pbe0_at_rest": {"electron_barrier_ev": null, "hole_barrier_ev": null}}, "tests_of_the_structures": {"stacks": {"calculated": 16, "passed": 2, "partly_crystallised": 9, "polarised": 5}, "cells_of_the_glass": {"calculated": 6, "passed": 4, "partly_crystallised": 2}}, "estimate_for_four_sheets": {"how": "No such stack was calculated. Four free sheets' edges are placed by the potentials at their outermost sheet's atoms, in the monolayer's line-up. They are from a 6×6 k-mesh, which can widen the gap by about 0.1 eV.", "electron_barrier_ev": null, "hole_barrier_ev": null, "channel_gap_ev": 1.539}, "definitions": "The barrier for holes is the channel's valence edge less the insulator's, and that for electrons is the insulator's conduction edge less the channel's. By our own rule, the glass's valence edge passes over one filled level for every 20 anions, which in oxides usually puts it 0.2 to 0.7 eV under the highest, and with nitrogen can put it further. Its conduction edge passes over up to as many empty levels that are spread over fewer than ten atoms.", "notes_on_the_results": {"caveats": ["The barriers rest on the dipoles of the film's faces, which the potential and the assumed amount of hydrogen set, and the standard errors leave that out. The potential feels no long-range field, and nothing keeps a film unpolarised. So a stack's barriers are for the film's middle, between faces whose own can differ by up to 1 eV in the stacks that count. An insulator that is grown on a sheet may meet it quite differently, and its screening of the sheet's gap isn't included."], "why_null": "Values of percent_of_stacks_with_a_gap, electron_barrier_ev, hole_barrier_ev and standard_deviation_between_stacks_ev that aren't known to be sound are left out."}, "run_times": ["r²SCAN and HSE06 on the channel in our DFT code, 2 runs (3 to 12 atoms): 10 to 58 s each on 16 vCPUs (AMD EPYC).", "melt and quench of the film with PET-MAD, 16 runs (144 atoms): 1,936 to 2,620 s each on 4 vCPUs (AMD EPYC).", "relaxation of the sheet on the film with PET-MAD and D3, 16 runs (180 atoms): 230 to 718 s each on 4 vCPUs (AMD EPYC).", "r²SCAN+rVV10 relaxation of the stack in our DFT code, 16 runs (180 atoms): 108 to 396 s each on 16 vCPUs (AMD EPYC, Intel Xeon).", "melt, quench and vibrations of the glass with PET-MAD, on its energy's gradient, 6 runs (112 atoms): 2,857 to 2,943 s each on 4 vCPUs (AMD EPYC).", "r²SCAN relaxation of the glass in our DFT code, 6 runs (112 atoms): 102 to 581 s each on 16 vCPUs (AMD EPYC, Intel Xeon).", "levels of the glass in our DFT code, once with HSE06 and twice with dielectric-dependent PBE0, 6 runs (112 atoms): 280 to 497 s each on 16 vCPUs (AMD EPYC)."]}